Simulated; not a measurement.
{"series": "Ions by the loss of NHMe from M(NHMe)3, in the gas", "what_changes": "the central atom, M", "about": "These values are gathered from the members' own records, and the series may have further members that aren't given here. A pair of members is compared in the methods that have both. The methods disagree on it if two put it in opposite orders, each by more than any stated margin, and it's otherwise too close to tell if one is within that margin. Signs are counted likewise. A percentage is null where the mean size is within the margin. Agreement between methods doesn't show that they're right.", "quantities": [{"quantity": "the threshold at 0 K of dissociative attachment, with the electron on what is lost, in eV", "methods_and_checks": ["A threshold is the least energy that an electron has to bring for the parts at rest, with no barrier or resonance calculated, and a negative one means that the step gives out energy. Single points in PySCF, in a triple-zeta basis with diffuse functions (quadruple zeta for CCSD(T)), on ωB97X-D3(BJ) structures, with a shared spin–orbit shift and, unless the value is vertical, zero-point energy. A member may never have been made. Each ion has the lowest form that any start reached. Other isomers weren't searched for, and may lie lower. Thresholds of attachment aren't checked against measurements."], "members": [{"member": "e⁻ + Sc(NHMe)3 → Sc(NHMe)2 + NHMe⁻", "ωB97M-V": 3.62, "PBE0-D3(BJ)": 3.57, "r²SCAN-D4": 3.55, "B2GP-PLYP-D3(BJ)": 3.66, "CCSD(T)": 3.65}, {"member": "e⁻ + Y(NHMe)3 → Y(NHMe)2 + NHMe⁻", "ωB97M-V": 3.45, "PBE0-D3(BJ)": 3.36, "r²SCAN-D4": 3.31, "B2GP-PLYP-D3(BJ)": 3.42, "CCSD(T)": 3.38}, {"member": "e⁻ + La(NHMe)3 → La(NHMe)2 + NHMe⁻", "ωB97M-V": 3.36, "PBE0-D3(BJ)": 3.23, "r²SCAN-D4": 3.21, "B2GP-PLYP-D3(BJ)": 3.31, "CCSD(T)": 3.22}, {"member": "e⁻ + B(NHMe)3 → B(NHMe)2 + NHMe⁻", "ωB97M-V": 4.75, "PBE0-D3(BJ)": 4.6, "r²SCAN-D4": 4.43, "B2GP-PLYP-D3(BJ)": 4.64, "CCSD(T)": 4.63}, {"member": "e⁻ + Ga(NHMe)3 → Ga(NHMe)2 + NHMe⁻", "ωB97M-V": 3.1, "PBE0-D3(BJ)": 3.06, "r²SCAN-D4": 2.93, "B2GP-PLYP-D3(BJ)": 3.15, "CCSD(T)": 3.16}, {"member": "e⁻ + In(NHMe)3 → In(NHMe)2 + NHMe⁻", "ωB97M-V": 2.31, "PBE0-D3(BJ)": 2.22, "r²SCAN-D4": 2.04, "B2GP-PLYP-D3(BJ)": 2.29, "CCSD(T)": 2.3}, {"member": "e⁻ + P(NHMe)3 → P(NHMe)2 + NHMe⁻", "ωB97M-V": 2.91, "PBE0-D3(BJ)": 2.85, "r²SCAN-D4": 2.71, "B2GP-PLYP-D3(BJ)": 2.86, "CCSD(T)": 2.87}, {"member": "e⁻ + As(NHMe)3 → As(NHMe)2 + NHMe⁻", "ωB97M-V": 2.36, "PBE0-D3(BJ)": 2.36, "r²SCAN-D4": 2.25, "B2GP-PLYP-D3(BJ)": 2.38, "CCSD(T)": 2.4}, {"member": "e⁻ + Sb(NHMe)3 → Sb(NHMe)2 + NHMe⁻", "ωB97M-V": 2.21, "PBE0-D3(BJ)": 2.23, "r²SCAN-D4": 2.13, "B2GP-PLYP-D3(BJ)": 2.25, "CCSD(T)": 2.24}], "agreement": {"margin": 0.05, "all methods": {"on_each_member's_sign": {"agree": 9, "disagree": 0}, "on_each_pair's_order": {"agree": 34, "disagree": 1, "too_close_to_tell": 1}}, "PBE0-D3(BJ) against ωB97M-V": {"on_each_member's_sign": {"agree": 9, "disagree": 0}, "on_each_pair's_order": {"agree": 34, "disagree": 0, "too_close_to_tell": 2}, "mean_difference": -0.0656, "mean_absolute_difference_as_percent_of_the_mean_size": 2.2, "mean_absolute_difference_in_changes_between_members_as_percent_of_their_mean_size": 7.2}, "r²SCAN-D4 against ωB97M-V": {"on_each_member's_sign": {"agree": 9, "disagree": 0}, "on_each_pair's_order": {"agree": 34, "disagree": 1, "too_close_to_tell": 1}, "mean_difference": -0.168, "mean_absolute_difference_as_percent_of_the_mean_size": 5.4, "mean_absolute_difference_in_changes_between_members_as_percent_of_their_mean_size": 10.6}, "B2GP-PLYP-D3(BJ) against ωB97M-V": {"on_each_member's_sign": {"agree": 9, "disagree": 0}, "on_each_pair's_order": {"agree": 34, "disagree": 0, "too_close_to_tell": 2}, "mean_difference": -0.0122, "mean_absolute_difference_as_percent_of_the_mean_size": 1.5, "mean_absolute_difference_in_changes_between_members_as_percent_of_their_mean_size": 6.8}, "CCSD(T) against ωB97M-V": {"on_each_member's_sign": {"agree": 9, "disagree": 0}, "on_each_pair's_order": {"agree": 35, "disagree": 0, "too_close_to_tell": 1}, "mean_difference": -0.0244, "mean_absolute_difference_as_percent_of_the_mean_size": 1.9, "mean_absolute_difference_in_changes_between_members_as_percent_of_their_mean_size": 9.3}}}, {"quantity": "the threshold at 0 K of dissociative ionisation, in eV", "methods_and_checks": ["A threshold is the least energy that an electron has to bring for the parts at rest, with no barrier or resonance calculated, and a negative one means that the step gives out energy. Single points in PySCF, in a triple-zeta basis with diffuse functions (quadruple zeta for CCSD(T)), on ωB97X-D3(BJ) structures, with a shared spin–orbit shift and, unless the value is vertical, zero-point energy. A member may never have been made. Each ion has the lowest form that any start reached. Other isomers weren't searched for, and may lie lower. The check that follows covers only the members that are marked as within it. On 16 measured thresholds of dissociative ionisation (of halomethanes, three hydrides and three carbonyls), ωB97M-V is off by a mean of 0.25 eV (2.1%), which passes the limit of 3% that was set beforehand, as do its trends."], "members": [{"member": "e⁻ + Sc(NHMe)3 → Sc(NHMe)2⁺ + NHMe + 2 e⁻", "ωB97M-V": 9.45, "PBE0-D3(BJ)": 9.32, "r²SCAN-D4": 9.18, "B2GP-PLYP-D3(BJ)": 9.53, "CCSD(T)": 9.68}, {"member": "e⁻ + Y(NHMe)3 → Y(NHMe)2⁺ + NHMe + 2 e⁻", "ωB97M-V": 9.04, "PBE0-D3(BJ)": 8.9, "r²SCAN-D4": 8.77, "B2GP-PLYP-D3(BJ)": 9.08, "CCSD(T)": 9.17}, {"member": "e⁻ + La(NHMe)3 → La(NHMe)2⁺ (rearranged) + NHMe + 2 e⁻", "note": "La(NHMe)2⁺ has 1 new La–H contact at a bonding distance (2.69 Å). So this value isn't comparable with an intact ion's.", "ωB97M-V": 8.31, "PBE0-D3(BJ)": 8.17, "r²SCAN-D4": 8.08, "B2GP-PLYP-D3(BJ)": 8.35, "CCSD(T)": 8.34}, {"member": "e⁻ + B(NHMe)3 → B(NHMe)2⁺ + NHMe + 2 e⁻", "ωB97M-V": 10.35, "PBE0-D3(BJ)": 10.32, "r²SCAN-D4": 10.2, "B2GP-PLYP-D3(BJ)": 10.31, "CCSD(T)": 10.43}, {"member": "e⁻ + Ga(NHMe)3 → Ga(NHMe)2⁺ + NHMe + 2 e⁻", "ωB97M-V": 9.81, "PBE0-D3(BJ)": 9.68, "r²SCAN-D4": 9.65, "B2GP-PLYP-D3(BJ)": 9.8, "CCSD(T)": 9.94}, {"member": "e⁻ + In(NHMe)3 → In(NHMe)2⁺ + NHMe + 2 e⁻", "ωB97M-V": 9.12, "PBE0-D3(BJ)": 8.94, "r²SCAN-D4": 8.87, "B2GP-PLYP-D3(BJ)": 9.06, "CCSD(T)": 9.2}, {"member": "e⁻ + P(NHMe)3 → P(NHMe)2⁺ + NHMe + 2 e⁻", "ωB97M-V": 8.76, "PBE0-D3(BJ)": 8.73, "r²SCAN-D4": 8.57, "B2GP-PLYP-D3(BJ)": 8.7, "CCSD(T)": 8.83}, {"member": "e⁻ + As(NHMe)3 → As(NHMe)2⁺ + NHMe + 2 e⁻", "ωB97M-V": 8.62, "PBE0-D3(BJ)": 8.54, "r²SCAN-D4": 8.38, "B2GP-PLYP-D3(BJ)": 8.55, "CCSD(T)": 8.68}], "agreement": {"margin": 0.05, "all methods": {"on_each_member's_sign": {"agree": 8, "disagree": 0}, "on_each_pair's_order": {"agree": 27, "disagree": 0, "too_close_to_tell": 1}}, "PBE0-D3(BJ) against ωB97M-V": {"on_each_member's_sign": {"agree": 8, "disagree": 0}, "on_each_pair's_order": {"agree": 27, "disagree": 0, "too_close_to_tell": 1}, "mean_difference": -0.107, "mean_absolute_difference_as_percent_of_the_mean_size": 1.2, "mean_absolute_difference_in_changes_between_members_as_percent_of_their_mean_size": 8.0}, "r²SCAN-D4 against ωB97M-V": {"on_each_member's_sign": {"agree": 8, "disagree": 0}, "on_each_pair's_order": {"agree": 28, "disagree": 0}, "mean_difference": -0.22, "mean_absolute_difference_as_percent_of_the_mean_size": 2.4, "mean_absolute_difference_in_changes_between_members_as_percent_of_their_mean_size": 7.1}, "B2GP-PLYP-D3(BJ) against ωB97M-V": {"on_each_member's_sign": {"agree": 8, "disagree": 0}, "on_each_pair's_order": {"agree": 27, "disagree": 0, "too_close_to_tell": 1}, "mean_difference": -0.01, "mean_absolute_difference_as_percent_of_the_mean_size": 0.5, "mean_absolute_difference_in_changes_between_members_as_percent_of_their_mean_size": 8.4}, "CCSD(T) against ωB97M-V": {"on_each_member's_sign": {"agree": 8, "disagree": 0}, "on_each_pair's_order": {"agree": 27, "disagree": 0, "too_close_to_tell": 1}, "mean_difference": 0.101, "mean_absolute_difference_as_percent_of_the_mean_size": 1.1, "mean_absolute_difference_in_changes_between_members_as_percent_of_their_mean_size": 8.6}}}, {"quantity": "the threshold at 0 K of dissociative attachment, with the electron on what remains, in eV", "methods_and_checks": ["A threshold is the least energy that an electron has to bring for the parts at rest, with no barrier or resonance calculated, and a negative one means that the step gives out energy. Single points in PySCF, in a triple-zeta basis with diffuse functions (quadruple zeta for CCSD(T)), on ωB97X-D3(BJ) structures, with a shared spin–orbit shift and, unless the value is vertical, zero-point energy. A member may never have been made. Each ion has the lowest form that any start reached. Other isomers weren't searched for, and may lie lower. Thresholds of attachment aren't checked against measurements."], "members": [{"member": "e⁻ + Sc(NHMe)3 → Sc(NHMe)2⁻ + NHMe", "ωB97M-V": 3.36, "PBE0-D3(BJ)": 3.28, "r²SCAN-D4": 3.3, "B2GP-PLYP-D3(BJ)": 3.4, "CCSD(T)": 3.28}, {"member": "e⁻ + Y(NHMe)3 → Y(NHMe)2⁻ + NHMe", "ωB97M-V": 3.08, "PBE0-D3(BJ)": 2.96, "r²SCAN-D4": 2.97, "B2GP-PLYP-D3(BJ)": 3.05, "CCSD(T)": 2.9}, {"member": "e⁻ + La(NHMe)3 → La(NHMe)2⁻ + NHMe", "ωB97M-V": 3.11, "PBE0-D3(BJ)": 2.94, "r²SCAN-D4": 2.9, "B2GP-PLYP-D3(BJ)": 3.05, "CCSD(T)": 2.87}, {"member": "e⁻ + B(NHMe)3 → B(NHMe)2⁻ + NHMe", "ωB97M-V": 4.97, "PBE0-D3(BJ)": 4.85, "r²SCAN-D4": 4.68, "B2GP-PLYP-D3(BJ)": 4.94, "CCSD(T)": 4.85}, {"member": "e⁻ + Ga(NHMe)3 → Ga(NHMe)2⁻ + NHMe", "ωB97M-V": 1.9, "PBE0-D3(BJ)": 1.87, "r²SCAN-D4": 1.71, "B2GP-PLYP-D3(BJ)": 2.03, "CCSD(T)": 2.02}, {"member": "e⁻ + In(NHMe)3 → In(NHMe)2⁻ + NHMe", "ωB97M-V": 0.79, "PBE0-D3(BJ)": 0.7, "r²SCAN-D4": 0.51, "B2GP-PLYP-D3(BJ)": 0.78, "CCSD(T)": 0.8}, {"member": "e⁻ + P(NHMe)3 → P(NHMe)2⁻ + NHMe", "ωB97M-V": 2.76, "PBE0-D3(BJ)": 2.69, "r²SCAN-D4": 2.55, "B2GP-PLYP-D3(BJ)": 2.77, "CCSD(T)": 2.73}, {"member": "e⁻ + As(NHMe)3 → As(NHMe)2⁻ + NHMe", "ωB97M-V": 1.93, "PBE0-D3(BJ)": 1.91, "r²SCAN-D4": 1.79, "B2GP-PLYP-D3(BJ)": 1.99, "CCSD(T)": 1.97}], "agreement": {"margin": 0.05, "all methods": {"on_each_member's_sign": {"agree": 8, "disagree": 0}, "on_each_pair's_order": {"agree": 26, "disagree": 0, "too_close_to_tell": 2}}, "PBE0-D3(BJ) against ωB97M-V": {"on_each_member's_sign": {"agree": 8, "disagree": 0}, "on_each_pair's_order": {"agree": 26, "disagree": 0, "too_close_to_tell": 2}, "mean_difference": -0.0875, "mean_absolute_difference_as_percent_of_the_mean_size": 3.2, "mean_absolute_difference_in_changes_between_members_as_percent_of_their_mean_size": 4.1}, "r²SCAN-D4 against ωB97M-V": {"on_each_member's_sign": {"agree": 8, "disagree": 0}, "on_each_pair's_order": {"agree": 26, "disagree": 0, "too_close_to_tell": 2}, "mean_difference": -0.186, "mean_absolute_difference_as_percent_of_the_mean_size": 6.8, "mean_absolute_difference_in_changes_between_members_as_percent_of_their_mean_size": 6.7}, "B2GP-PLYP-D3(BJ) against ωB97M-V": {"on_each_member's_sign": {"agree": 8, "disagree": 0}, "on_each_pair's_order": {"agree": 26, "disagree": 0, "too_close_to_tell": 2}, "mean_difference": 0.0138, "mean_absolute_difference_as_percent_of_the_mean_size": 1.7, "mean_absolute_difference_in_changes_between_members_as_percent_of_their_mean_size": 5.0}, "CCSD(T) against ωB97M-V": {"on_each_member's_sign": {"agree": 8, "disagree": 0}, "on_each_pair's_order": {"agree": 26, "disagree": 0, "too_close_to_tell": 2}, "mean_difference": -0.06, "mean_absolute_difference_as_percent_of_the_mean_size": 3.7, "mean_absolute_difference_in_changes_between_members_as_percent_of_their_mean_size": 10.0}}}]}